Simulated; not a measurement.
{"formula": "Sc3HfGeSi7", "space_group": "Pmm2", "property": "electric field gradients and quadrupole couplings", "method": {"name": "r²SCAN", "program": "dft", "known_error": "In our tests on 74 crystals, 83 quadrupole couplings of various elements lay typically 10% from the measured ones, and within 25% four times in five, though small ones can be far off."}, "notes": ["The gradients are for atoms at rest. Vzz is the tensor's principal value of largest size. A coupling is the size of eQVzz/h, for the isotope's tabulated quadrupole moment Q (Stone, IAEA, INDC(NDS)-0833, 2021). A site's number counts its element's sites in the structure's order.", "Spin–orbit coupling is left out, which can move the gradients at and beside Hf. In our tests it moved some heavy elements' by next to nothing, and Bi's in Bi₂Se₃ by over half."], "structure": {"cell": {"a": 3.668, "b": 3.727, "c": 14.749}, "sites": [["Sc", "1a", 0, 0, 0], ["Sc", "1b", 0, 0.5, 0.4938], ["Sc", "1c", 0.5, 0, 0.7859], ["Hf", "1d", 0.5, 0.5, 0.2902], ["Ge", "1d", 0.5, 0.5, 0.943], ["Si", "1a", 0, 0, 0.3417], ["Si", "1a", 0, 0, 0.6395], ["Si", "1b", 0, 0.5, 0.1462], ["Si", "1b", 0, 0.5, 0.8364], ["Si", "1c", 0.5, 0, 0.1471], ["Si", "1c", 0.5, 0, 0.4454], ["Si", "1d", 0.5, 0.5, 0.6407]], "relaxed_in": "r²SCAN", "starting_structure": "a calculated one, made by putting other elements into a structure from the Materials Project or the Crystallography Open Database and relaxing it with the learned potential PET-OMat"}, "values": {"sites": {"Sc1": {"Vzz_1e21_V_per_m2": -0.59, "asymmetry": 0.17, "Vzz_axis": "along a", "isotope": "45Sc", "quadrupole_coupling_size_MHz": 3.12, "highest_NQR_line_MHz": 0.666}, "Sc2": {"Vzz_1e21_V_per_m2": -0.4, "asymmetry": 0.56, "Vzz_axis": "along a", "isotope": "45Sc", "quadrupole_coupling_size_MHz": 2.12, "highest_NQR_line_MHz": 0.441}, "Sc3": {"Vzz_1e21_V_per_m2": -0.98, "asymmetry": 0.56, "Vzz_axis": "along a", "isotope": "45Sc", "quadrupole_coupling_size_MHz": 5.21, "highest_NQR_line_MHz": 1.08}, "Hf": {"Vzz_1e21_V_per_m2": 3.03, "asymmetry": 0.73, "isotope": "177Hf", "quadrupole_coupling_size_MHz": 247, "highest_NQR_line_MHz": 49.9}, "Ge": {"Vzz_1e21_V_per_m2": 9.16, "asymmetry": 0.71, "isotope": "73Ge", "quadrupole_coupling_size_MHz": 43.4, "highest_NQR_line_MHz": 6.93}, "Si1": {"Vzz_1e21_V_per_m2": 3.24, "asymmetry": 0.78}, "Si2": {"Vzz_1e21_V_per_m2": -3.62, "asymmetry": 0.04}, "Si3": {"Vzz_1e21_V_per_m2": -4.46, "asymmetry": 0.2}, "Si4": {"Vzz_1e21_V_per_m2": 4.0, "asymmetry": 0.68}, "Si5": {"Vzz_1e21_V_per_m2": -4.29, "asymmetry": 0.09}, "Si6": {"Vzz_1e21_V_per_m2": 3.57, "asymmetry": 0.69}, "Si7": {"Vzz_1e21_V_per_m2": -3.41, "asymmetry": 0.04}}}, "ground_state": {"method": "r²SCAN", "program": "dft", "energy_above_hull_meV_per_atom": 52, "magnetic_order": "none"}, "notes_on_the_results": {"notes": ["At Hf, Ge, Si1, Si2, Si3, Si4, Si5, Si6 and Si7, a coarser mesh of k-points may change the gradient by up to a quarter, or by 0.04 × 10²¹ V/m² where it is small."]}, "run_times": {"this_property": ["r²SCAN single point with electric field gradients, 2 runs (12 atoms): 12 s (462 k-points) and 23 s (864 k-points) on 16 vCPUs (AMD EPYC)."]}}